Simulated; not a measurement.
{"series": "Monolayers of NbOI₂'s type, with X, F and Cl (F above, Cl below)", "what_changes": "the element X", "about": "These values are gathered from the members' own records, and the series may have further members that aren't given here. A pair of members is compared in the methods that have both. The methods disagree on it if two put it in opposite orders, each by more than any stated margin, and it's otherwise too close to tell if one is within that margin. Signs are counted likewise. A percentage is null where the mean size is within the margin. Agreement between methods doesn't show that they're right.", "quantities": [{"quantity": "the size of the polarisation along x, in pC/m", "methods_and_checks": ["Plane-wave PAW DFT in VASP, for free-standing layers with static nuclei, each in its method's own structure. Any values in HSE06 or the RPA are instead single points on the r²SCAN+rVV10 structures. Each layer's type of structure is assumed, and it may never have been made in that form. The layer has metal–oxygen chains along x, which halogens bridge along y, in a rectangular cell of 8 atoms. Its polar shift is the metals' along x, from midway between their oxygens. The pairing is the difference between the long and short metal–metal distances along y. The barrier is the top of the path over the polar form, with that form's lattice held. Polarisations, energies and gaps weren't checked against measurements. r²SCAN+rVV10's polar displacements are 21% off those measured in bulk crystals."], "members": [{"member": "NbOFCl (F above, Cl below)", "note": "In LDA it's unstable, and is left out. In r²SCAN+rVV10, r²SCAN and PBEsol another form lies lower.", "r²SCAN+rVV10": 115.0, "r²SCAN": 133.0, "PBEsol": 118.0, "HSE06": 113.0}, {"member": "TaOFCl (F above, Cl below)", "r²SCAN+rVV10": 0.0, "r²SCAN": 0.0, "PBEsol": 0.0, "LDA": 0.0}], "agreement": {"margin": 2.0, "all methods": {"on_each_member's_sign": {"agree": 1, "disagree": 0, "too_close_to_tell": 1}, "on_each_pair's_order": {"agree": 1, "disagree": 0}}, "r²SCAN against r²SCAN+rVV10": {"on_each_member's_sign": {"agree": 1, "disagree": 0, "too_close_to_tell": 1}, "on_each_pair's_order": {"agree": 1, "disagree": 0}, "mean_difference": 9.0, "mean_absolute_difference_as_percent_of_the_mean_size": 15.7, "mean_absolute_difference_in_changes_between_members_as_percent_of_their_mean_size": 15.7}, "PBEsol against r²SCAN+rVV10": {"on_each_member's_sign": {"agree": 1, "disagree": 0, "too_close_to_tell": 1}, "on_each_pair's_order": {"agree": 1, "disagree": 0}, "mean_difference": 1.5, "mean_absolute_difference_as_percent_of_the_mean_size": 2.6, "mean_absolute_difference_in_changes_between_members_as_percent_of_their_mean_size": 2.6}}}, {"quantity": "the energy with no polar shift over the polar form's, on that form's lattice, in meV per cell", "methods_and_checks": ["Plane-wave PAW DFT in VASP, for free-standing layers with static nuclei, each in its method's own structure. Any values in HSE06 or the RPA are instead single points on the r²SCAN+rVV10 structures. Each layer's type of structure is assumed, and it may never have been made in that form. The layer has metal–oxygen chains along x, which halogens bridge along y, in a rectangular cell of 8 atoms. Its polar shift is the metals' along x, from midway between their oxygens. The pairing is the difference between the long and short metal–metal distances along y. The barrier is the top of the path over the polar form, with that form's lattice held. Polarisations, energies and gaps weren't checked against measurements. r²SCAN+rVV10's polar displacements are 21% off those measured in bulk crystals."], "members": [{"member": "NbOFCl (F above, Cl below)", "note": "In LDA it's unstable, and is left out. In r²SCAN+rVV10, r²SCAN and PBEsol another form lies lower.", "r²SCAN+rVV10": 11.91, "r²SCAN": 21.98, "PBEsol": 11.71, "HSE06": 33.24}, {"member": "TaOFCl (F above, Cl below)", "r²SCAN+rVV10": 0.0, "r²SCAN": -0.03, "PBEsol": 0.01, "LDA": 0.0}], "agreement": {"margin": 0.5, "all methods": {"on_each_member's_sign": {"agree": 1, "disagree": 0, "too_close_to_tell": 1}, "on_each_pair's_order": {"agree": 1, "disagree": 0}}, "r²SCAN against r²SCAN+rVV10": {"on_each_member's_sign": {"agree": 1, "disagree": 0, "too_close_to_tell": 1}, "on_each_pair's_order": {"agree": 1, "disagree": 0}, "mean_difference": 5.02, "mean_absolute_difference_as_percent_of_the_mean_size": 84.8, "mean_absolute_difference_in_changes_between_members_as_percent_of_their_mean_size": 84.8}, "PBEsol against r²SCAN+rVV10": {"on_each_member's_sign": {"agree": 1, "disagree": 0, "too_close_to_tell": 1}, "on_each_pair's_order": {"agree": 1, "disagree": 0}, "mean_difference": -0.095, "mean_absolute_difference_as_percent_of_the_mean_size": 1.8, "mean_absolute_difference_in_changes_between_members_as_percent_of_their_mean_size": 1.8}}}, {"quantity": "the polar shift along x, in Å", "methods_and_checks": ["Plane-wave PAW DFT in VASP, for free-standing layers with static nuclei, each in its method's own structure. Any values in HSE06 or the RPA are instead single points on the r²SCAN+rVV10 structures. Each layer's type of structure is assumed, and it may never have been made in that form. The layer has metal–oxygen chains along x, which halogens bridge along y, in a rectangular cell of 8 atoms. Its polar shift is the metals' along x, from midway between their oxygens. The pairing is the difference between the long and short metal–metal distances along y. The barrier is the top of the path over the polar form, with that form's lattice held. Polarisations, energies and gaps weren't checked against measurements. r²SCAN+rVV10's polar displacements are 21% off those measured in bulk crystals."], "members": [{"member": "NbOFCl (F above, Cl below)", "note": "In LDA it's unstable, and is left out. In r²SCAN+rVV10, r²SCAN and PBEsol another form lies lower.", "r²SCAN+rVV10": 0.088, "r²SCAN": 0.103, "PBEsol": 0.087}, {"member": "TaOFCl (F above, Cl below)", "r²SCAN+rVV10": 0.0, "r²SCAN": 0.0, "PBEsol": 0.0, "LDA": 0.0}], "agreement": {"margin": 0.01, "all methods": {"on_each_member's_sign": {"agree": 1, "disagree": 0, "too_close_to_tell": 1}, "on_each_pair's_order": {"agree": 1, "disagree": 0}}, "r²SCAN against r²SCAN+rVV10": {"on_each_member's_sign": {"agree": 1, "disagree": 0, "too_close_to_tell": 1}, "on_each_pair's_order": {"agree": 1, "disagree": 0}, "mean_difference": 0.0075, "mean_absolute_difference_as_percent_of_the_mean_size": 17.0, "mean_absolute_difference_in_changes_between_members_as_percent_of_their_mean_size": 17.0}, "PBEsol against r²SCAN+rVV10": {"on_each_member's_sign": {"agree": 1, "disagree": 0, "too_close_to_tell": 1}, "on_each_pair's_order": {"agree": 1, "disagree": 0}, "mean_difference": -0.0005, "mean_absolute_difference_as_percent_of_the_mean_size": 1.1, "mean_absolute_difference_in_changes_between_members_as_percent_of_their_mean_size": 1.1}}}, {"quantity": "the gap, in eV", "methods_and_checks": ["Plane-wave PAW DFT in VASP, for free-standing layers with static nuclei, each in its method's own structure. Any values in HSE06 or the RPA are instead single points on the r²SCAN+rVV10 structures. Each layer's type of structure is assumed, and it may never have been made in that form. The layer has metal–oxygen chains along x, which halogens bridge along y, in a rectangular cell of 8 atoms. Its polar shift is the metals' along x, from midway between their oxygens. The pairing is the difference between the long and short metal–metal distances along y. The barrier is the top of the path over the polar form, with that form's lattice held. Polarisations, energies and gaps weren't checked against measurements. r²SCAN+rVV10's polar displacements are 21% off those measured in bulk crystals."], "members": [{"member": "NbOFCl (F above, Cl below)", "note": "In LDA it's unstable, and is left out. In r²SCAN+rVV10, r²SCAN and PBEsol another form lies lower.", "r²SCAN+rVV10": 0.753, "r²SCAN": 0.785, "PBEsol": 0.409, "PBEsol with spin–orbit coupling": 0.406, "HSE06": 1.589}, {"member": "TaOFCl (F above, Cl below)", "r²SCAN+rVV10": 0.855, "r²SCAN": 0.86, "PBEsol": 0.44, "PBEsol with spin–orbit coupling": 0.424, "LDA": 0.377, "HSE06": 1.62}], "agreement": {"margin": 0.02, "all methods": {"on_each_member's_sign": {"agree": 2, "disagree": 0}, "on_each_pair's_order": {"agree": 0, "disagree": 0, "too_close_to_tell": 1}}, "r²SCAN against r²SCAN+rVV10": {"on_each_member's_sign": {"agree": 2, "disagree": 0}, "on_each_pair's_order": {"agree": 1, "disagree": 0}, "mean_difference": 0.0185, "mean_absolute_difference_as_percent_of_the_mean_size": 2.3, "mean_absolute_difference_in_changes_between_members_as_percent_of_their_mean_size": 26.5}, "PBEsol against r²SCAN+rVV10": {"on_each_member's_sign": {"agree": 2, "disagree": 0}, "on_each_pair's_order": {"agree": 1, "disagree": 0}, "mean_difference": -0.38, "mean_absolute_difference_as_percent_of_the_mean_size": 47.2, "mean_absolute_difference_in_changes_between_members_as_percent_of_their_mean_size": 69.6}, "PBEsol with spin–orbit coupling against r²SCAN+rVV10": {"on_each_member's_sign": {"agree": 2, "disagree": 0}, "on_each_pair's_order": {"agree": 0, "disagree": 0, "too_close_to_tell": 1}, "mean_difference": -0.389, "mean_absolute_difference_as_percent_of_the_mean_size": 48.4, "mean_absolute_difference_in_changes_between_members_as_percent_of_their_mean_size": 82.4}, "HSE06 against r²SCAN+rVV10": {"on_each_member's_sign": {"agree": 2, "disagree": 0}, "on_each_pair's_order": {"agree": 1, "disagree": 0}, "mean_difference": 0.8, "mean_absolute_difference_as_percent_of_the_mean_size": 99.6, "mean_absolute_difference_in_changes_between_members_as_percent_of_their_mean_size": 69.6}}}]}